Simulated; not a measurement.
{"formula": "RbAg2AsO4", "space_group": "I-42m", "property": "electric field gradients and quadrupole couplings", "method": {"name": "r²SCAN", "program": "dft", "known_error": "In our tests on 74 crystals, 83 quadrupole couplings of various elements lay typically 10% from the measured ones, and within 25% four times in five, though small ones can be far off."}, "notes": ["The gradients are for atoms at rest. Vzz is the tensor's principal value of largest size. A coupling is the size of eQVzz/h, for the isotope's tabulated quadrupole moment Q (Stone, IAEA, INDC(NDS)-0833, 2021).", "The remaining notes are on the crystal's structure and ground state.", "r²SCAN puts Cu's and Ag's filled d levels too high, so such a compound's gap is typically 0.8 to 1.5 eV too narrow, and can close."], "structure": {"cell": {"a": 5.907, "c": 7.3}, "sites": [["Rb", "2a", 0, 0, 0], ["Ag", "4d", 0, 0.5, 0.25], ["As", "2b", 0, 0, 0.5], ["O", "8i", 0.1675, 0.1675, 0.3671]], "relaxed_in": "r²SCAN", "starting_structure": "a calculated one, made by putting other elements into a structure from the Materials Project or the Crystallography Open Database and relaxing it with the learned potential PET-OMat"}, "values": {"sites": {"Rb": {"Vzz_1e21_V_per_m2": -1.69, "asymmetry": 0.0, "isotope": "87Rb", "quadrupole_coupling_size_MHz": 5.46, "highest_NQR_line_MHz": 2.73}, "Ag": {"Vzz_1e21_V_per_m2": 10.1, "asymmetry": 0.0}, "As": {"Vzz_1e21_V_per_m2": -0.054, "asymmetry": 0.0, "Vzz_axis": "along c", "isotope": "75As", "quadrupole_coupling_size_MHz": 0.407, "highest_NQR_line_MHz": 0.203}, "O": {"Vzz_1e21_V_per_m2": 11.8, "asymmetry": 0.55, "isotope": "17O", "quadrupole_coupling_size_MHz": 7.31, "highest_NQR_line_MHz": 2.08}}}, "ground_state": {"method": "r²SCAN", "program": "dft", "energy_above_hull_meV_per_atom": 0, "magnetic_order": "none"}, "notes_on_the_results": {"notes": ["By Löwdin's projections, As's p orbital along the axis of Vzz holds 0.69 electrons, and the two across it 0.68 each on average. These counts move charge from anions to cations, so they compare only between sites with like neighbours, and to about 0.03 electron. In our tests an imbalance of under 0.2 electron followed the gradient poorly."]}, "run_times": {"this_property": ["r²SCAN single point with electric field gradients (8 atoms, 7×7×7 k-mesh): 6 s on 4 vCPUs (AMD EPYC).", "r²SCAN single point (8 atoms, 7×7×7 k-mesh): 8 s on 4 vCPUs (AMD EPYC).", "Together these used 56 vCPU-seconds."]}}